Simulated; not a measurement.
{"formula": "C24H26Br2Si2", "space_group": "P-1", "property": "effective masses", "method": {"name": "r²SCAN+rVV10 without spin–orbit coupling or phonons, as the bare bands' conductivity masses, averaged over each edge's carriers at 300 K", "program": "The DFT code and BoltzTraP2 26.3.1"}, "notes": ["A carrier's mass is the harmonic mean over directions.", "The distance to the next band is the least at one k-point, among the states within 0.1 eV of the edge.", "A density-of-states mass gives the effective density of states at 300 K, and can lie under the conductivity mass where a band isn't parabolic.", "Values are capped at 50 mₑ. A heavier mass is only rough, and the interpolation's noise can make it far too light.", "Coordinates of k are in the reciprocal axes of the conventional cell.", "The remaining notes are on the crystal's structure and ground state.", "In a crystal of molecules, the gap in r²SCAN+rVV10 was typically 35 to 45% narrower than by G₀W₀ in our tests."], "values": {"electron_mass_mₑ": 26, "electron_masses_by_direction_mₑ": {"at 22° from the normal to the bc plane": 18, "at 12° from [1−1−1]": 24, "at 10° from [01−1]": "over 50"}, "electron_density_of_states_mass_mₑ": 12, "effective_density_of_conduction_states_at_300_K_per_cm3": 1.1e+21, "conduction_bottom_at": "zone-boundary point k = (0, 0.5, −0.5)", "distance_to_the_next_conduction_band_eV": 1.29, "hole_mass_mₑ": 4.6, "hole_masses_by_direction_mₑ": {"at 10° from a": 1.9, "at 5° from b": 11, "normal to the ab plane": 39}, "hole_density_of_states_mass_mₑ": 4.7, "effective_density_of_valence_states_at_300_K_per_cm3": 2.5e+20, "valence_top_at": "zone-boundary point k = (0.5, 0.5, −0.5)", "distance_to_the_next_valence_band_eV": 0.81}, "structure": {"cell": {"a": 7.406, "b": 8.981, "c": 9.814, "alpha": 112.52, "beta": 96.25, "gamma": 94.85}, "sites": [["Si", "2i", 0.224, 0.2969, 0.0328], ["C", "2i", 0.0398, 0.993, 0.438], ["C", "2i", 0.0486, 0.1054, 0.708], ["C", "2i", 0.069, 0.2648, 0.159], ["C", "2i", 0.1143, 0.1827, 0.8388], ["C", "2i", 0.2213, 0.0804, 0.4446], ["C", "2i", 0.2688, 0.5163, 0.063], ["C", "2i", 0.2773, 0.2423, 0.5428], ["C", "2i", 0.3391, 1.0005, 0.3465], ["C", "2i", 0.442, 0.213, 0.057], ["C", "2i", 0.4484, 0.3211, 0.5461], ["C", "2i", 0.4353, 0.7639, 0.5481], ["C", "2i", 0.4883, 0.9237, 0.6492], ["H", "2i", 0.0347, 0.1357, 0.1354], ["H", "2i", 0.059, 0.6852, 0.8508], ["H", "2i", 0.1356, 0.325, 0.2752], ["H", "2i", 0.1434, 0.5731, 0.0752], ["H", "2i", 0.1858, 0.309, 0.6153], ["H", "2i", 0.2955, 0.8758, 0.2678], ["H", "2i", 0.3251, 0.5288, 0.9691], ["H", "2i", 0.3675, 0.5849, 0.1641], ["H", "2i", 0.4098, 0.0899, 0.0517], ["H", "2i", 0.3954, 0.9877, 0.7219], ["H", "2i", 0.5247, 0.2856, 0.1658], ["H", "2i", 0.4895, 0.4477, 0.6199], ["H", "2i", 0.4739, 0.7919, 0.029], ["Br", "2i", 0.198, 0.6597, 0.5404]], "relaxed_in": "r²SCAN+rVV10", "starting_structure": "a measured one from the Crystallography Open Database"}, "ground_state": {"method": "r²SCAN+rVV10", "program": "dft", "energy_above_hull_meV_per_atom": 214, "magnetic_order": "none"}, "notes_on_the_results": {"notes": ["Electrons, whose edge lies at the zone-boundary point k = (0, 0.5, −0.5): 17.6 mₑ at 22° from the normal to the bc plane, 23.7 at 12° from [1−1−1] and 58 at 10° from [01−1], with a harmonic mean of 25.8. Their density-of-states mass, with all bands and valleys, is 12.3 mₑ. At the edge's own wavevector, the next band lies 1.33 eV higher. Among the states within 0.1 eV of the edge, that vertical distance falls to about 1.29 eV."], "on_the_method": {"known_error": "We have no test on crystals of molecules or on bands as narrow as its electrons' and holes', whose masses depend strongly on the functional, and whose real carriers often hop as small polarons."}}, "run_times": {"this_property": ["r²SCAN+rVV10 single point with band energies, 6 runs (54 atoms, 18 k-points): from 11 s (bands at 1 k-point) to 34 s (bands at 320 k-points) on 16 vCPUs, summing to 2.5 min.", "BoltzTraP2, band interpolation and Boltzmann transport (54 atoms, 2 bands, 432 irreducible k-points): 3 s on 4 vCPUs (AMD EPYC).", "Together these used 40 vCPU-minutes."]}}